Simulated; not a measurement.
{"formula": "KLuTe2", "space_group": "R-3m", "property": "refractive index and optical absorption", "method": {"name": "r²SCAN+rVV10 by independent particles, moved to HSE06's gap, without excitons, local fields, phonons or spin–orbit coupling", "program": "dft", "known_error": "In our tests on 54 crystals with direct gaps over 1.2 eV, it missed the refractive index measured below the gap by 3% on average, while Abbe numbers were about a quarter too high, and absorption near the edge was often only half the measured."}, "notes": ["If p, d or f levels of Te form a band edge, spin–orbit coupling mixes them, which can brighten a weak or forbidden transition, though not one that parity forbids.", "The onsets share the error of HSE06's gap. In our tests on 150 semiconductors to which it gave 1 to 4 eV, HSE06 missed the measured gap by 0.3 eV on average, and was up to about 1 eV too narrow in ionic ones.", "The remaining notes are on the crystal's structure and ground state.", "The gap in r²SCAN+rVV10 is typically 20 to 30% too narrow, by our tests.", "With spin–orbit coupling a gap in r²SCAN+rVV10 is usually too narrow, so it needn't be nearer the real one than the gap without."], "caution": "Some of these results are doubtful; see the notes after them.", "values": {"refractive_index_at_long_wavelengths": 2.48, "electronic_permittivity": 6.15, "refractive_index_at_589_nm": 2.72, "refractive_index_at_589_nm_by_polarisation": {"across c": 2.8, "along c": 2.54}, "birefringence_at_long_wavelengths": 0.158, "birefringence_at_589_nm": 0.261, "abbe_number": null, "onset_of_direct_absorption_at_1_per_μm_eV": 3.19, "onset_above_band_gap_eV": 1.19, "onset_of_direct_absorption_at_10_per_μm_eV": 3.23, "direct_absorption_at_589_nm_per_μm": 0, "efficiency_of_an_ideal_solar_cell_0.5_μm_thick_by_direct_absorption_percent": 1.7}, "structure": {"cell": {"a": 4.386, "c": 24.275}, "sites": [["K", "3a", 0, 0, 0], ["Lu", "3b", 0, 0, 0.5], ["Te", "6c", 0, 0, 0.2359]], "relaxed_in": "r²SCAN+rVV10", "starting_structure": "a calculated one, made by putting other elements into a structure from the Materials Project or the Crystallography Open Database and relaxing it with the learned potential PET-OMat"}, "ground_state": {"method": "r²SCAN+rVV10", "program": "dft", "energy_above_hull_meV_per_atom": 0, "magnetic_order": "none"}, "notes_on_the_results": {"notes": ["Every transition is moved up by 0.48 eV, which makes the least direct gap 3.14 eV, as in HSE06. The band gap in HSE06 is 2.00 eV, and without phonons nothing is absorbed between the two.", "The transition across r²SCAN+rVV10's least direct gap, at Γ, is weak: its Kane energy 2|p|²/m is 0.97 eV, as a mean over polarisations (1.5 across c and 0.00 along c). That is summed over the 2 transitions within about 0.03 eV of the lowest. The first transition at that point whose mean Kane energy is 1 eV or more lies 0.10 eV higher. But absorption is strong just above that gap, so the transition across the least direct gap doesn't describe the edge.", "The polarisations' onsets lie close together: their spread, from where one reaches 1 per μm to where all do, is 0.05 eV.", "Up to 10 eV, the mean ε₂, smoothed by 0.1 eV, has peaks of 12 at 3.5 eV, 9.0 at 5.6 eV, 9.6 at 6.7 eV and 4.2 at 8.5 eV.", "The mean index rises by 0.2423 from 656 to 486 nm, for an Abbe number of 7.1, which doesn't count, since with phonons the crystal would absorb some of that light across its indirect gap.", "Sunlight (AM1.5G) offers 14.6 mA/cm² above the band gap of 2.00 eV, of which a film 500 nm thick on a mirror, with no reflection at its front, absorbs 1.1 by direct transitions. With only the radiative loss of a perfect absorber with that gap, a film's efficiency would be 1.7%. With so indirect a gap a real film also absorbs with a phonon's help, as silicon does, and could be far more efficient.", "Spin–orbit coupling, which is left out, narrows the least direct gap by 0.39 eV, and may move the onsets by as much. A solar cell's efficiency could be far from this one."]}, "run_times": {"this_property": ["HSE06 single point with band energies (4 atoms, 81 k-points, bands at 3 k-points): 11 s on 16 vCPUs (Intel Xeon).", "r²SCAN+rVV10 single point with independent-particle optics (4 atoms, 196 k-points, 62 bands, k·p interpolation between the k-points): 19 s on 4 vCPUs (AMD EPYC).", "r²SCAN+rVV10 single point with independent-particle optics (4 atoms, 196 k-points, 1 k-point for the optics, 16 empty bands): 8 s on 4 vCPUs (AMD EPYC).", "Together these used 4.7 vCPU-minutes."]}}